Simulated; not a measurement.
{"formula": "Ca2Ge7O16", "space_group": "P-4b2", "property": "point defect", "of": {"defect": "Pm on Ca's site"}, "method": {"name": "HSE06 supercell at one k-point, with the atoms relaxed from where r²SCAN left them after a search in PBEsol, and corrected for its size, with r²SCAN's changes of energy in a larger supercell of 200 atoms, with the 4f electrons of Pm held in the core, as many as Pm³⁺ has", "program": "VASP 6.6.1, with our DFT code for the band gap and the permittivities, and pydefect 0.10.1 for the correction", "known_error": "This sort of defect wasn't checked systematically, but donors' levels deeper than 0.1 eV were 0.3 eV from measured ones on average, and anion vacancies' 0.5 eV; any level at which the 4f shell of Pm gains or loses an electron is missing, and so is any charge that needs one; those tests had no larger supercell and no relaxation in the hybrid."}, "notes": ["Charges from +1 to −1 were calculated, in a supercell of 100 atoms whose images lie 9.3 Å apart. There, at one mean-value k-point, away from Γ, VASP relaxed 13 defect structures with PBEsol, and then, with r²SCAN, the best at each charge that the defect held. A relaxation stops, often at its first step in the second functional, once it is predicted to gain under 4 meV more in the first or 8 meV in the second, and that gain is counted. One that runs out of steps may have up to 50 meV left. The size correction (after Kumagai and Oba) uses a static permittivity of 9.4 to 9.6 by axis.", "This Pm has its usual valence at a charge of +1, so at −1 the last electrons may be trapped on the host's atoms beside it. Only the nearest neighbours are listed, so longer bonds may be left out.", "The remaining notes are on the crystal's structure and ground state.", "The gap in r²SCAN is typically 20 to 30% too narrow, by our tests."], "caution": "Some of these results are doubtful; see the notes after them.", "values": {"host_band_gap_eV": 5.1, "stable_charges": null, "transition_levels": [{"charges": "+1/-1", "above_valence_band_eV": null, "below_conduction_band_eV": null}]}, "structure": {"cell": {"a": 11.372, "c": 4.651}, "sites": [["Ca", "4g", 0.1648, 0.6648, 0], ["Ge", "2d", 0, 0.5, 0.5], ["Ge", "4g", 0.3664, 0.8664, 0], ["Ge", "8i", 0.0666, 0.1875, 0.4904], ["O", "8i", 0.001, 0.3833, 0.2519], ["O", "8i", 0.0279, 0.2806, 0.7759], ["O", "8i", 0.0678, 0.8598, 0.3387], ["O", "8i", 0.1698, 0.2343, 0.2311]], "relaxed_in": "r²SCAN", "starting_structure": "a measured one from the Crystallography Open Database"}, "ground_state": {"method": "r²SCAN", "program": "our DFT code", "energy_above_hull_meV_per_atom": 2, "magnetic_order": "none"}, "notes_on_the_results": {"notes": ["VASP then relaxed the perfect cell and three of the defect's structures in HSE06, on the same lattice. The perfect cell's atoms moved by up to 0.02 Å, which gained 0.05 eV, and the defect's structures were given the same moves beforehand. The valence-band top is the perfect cell's highest level, moved by r²SCAN's step from its k-point to the true top. The gap of 5.10 eV is HSE06's by our DFT code on r²SCAN's structure, plus the 0.05 eV by which relaxing widened it at the cell's k-point.", "The study in r²SCAN has these doubts. At a charge of −1, but for the move of the conduction-band bottom to HSE06's, electrons are bound hardly more deeply than in the perfect crystal, if at all, and may lie on the host. So that charge isn't counted. Whether a charge more negative than +1 is stable isn't known, since that turns on an energy that this method can't give. The hybrid started only from its structures, so a level beside a charge of −1 isn't settled here either.", "With r²SCAN, VASP also relaxed the states that are stable or nearly so in a larger supercell, of 200 atoms whose images lie 14.7 Å apart, and corrected them likewise. That changed their energies by +0.02 eV at +1, 0.00 eV at 0 and +0.01 eV at −1. HSE06 wasn't run in that cell, and its energies at those charges are given the same changes.", "As the Fermi level rises through the gap, the defect's charge seems to go from +1 to −1. (+1/−1) isn't settled, and came out 5.03 eV above the valence-band top and 0.08 eV below the conduction-band bottom. It takes more than one electron at once, but there the charge 0 lies 0.02 eV higher by a hydrogen-like estimate, so near that a negative U isn't shown.", "Counting from the valence-band top, the study from r²SCAN's energies, in HSE06's gap of 5.05 eV on r²SCAN's structure, has (+1/−1) at 4.96 eV. Not all of that study's levels are settled.", "At a charge of +1, it has 6 O at 2.29 to 2.47 Å, where Ca had 6 O at 2.29 to 2.52 Å. At a charge of −1, it has 7 O at 2.19 to 2.53 Å, where Ca had 6 O at 2.29 to 2.52 Å, and one O atom has moved 0.9 Å towards the defect's site.", "The defect's own relaxation in HSE06 gained 0.02 eV at +1, 0.02 eV at 0 and 0.04 eV at −1.", "The 4f electrons of Pm are held in the core, so any band edge, level or trapping that they would bring is left out. At a charge of −1 the extra electrons spread widely from each of the search's usual starting structures that settled in PBEsol, whose conduction band lies too low. So four distorted starting structures were relaxed again at a k-point where that band lies 0.74 eV higher. The lowest structure that kept those electrons localised was relaxed in r²SCAN at the usual k-point, and kept them there too.", "HSE06 often makes so wide a gap too narrow, by a few tenths of an eV or, in the widest, by over 2 eV, so levels may lie further from one edge or both than is given, and one just inside the true gap may be missed."]}, "run_times": {"this_property": ["Our DFT code, r²SCAN single point (50 atoms, 16 k-points): 20 s on 4 vCPUs (AMD EPYC).", "Our DFT code, HSE06 single point with band energies (50 atoms, 8 k-points, bands at 3 k-points): 2.9 min on 16 vCPUs (AMD EPYC).", "Our DFT code, r²SCAN single point with band energies (50 atoms, 32 k-points, bands at 4 k-points): 15 s on 16 vCPUs (AMD EPYC).", "Our DFT code, r²SCAN DFPT Γ-point phonons, permittivity and Born charges with their ground state (50 atoms, 16 k-points, further k-points of its own for the field's response): 3.5 min on 16 vCPUs (AMD EPYC).", "pydefect, finite-size charge corrections, 25 runs: 2 to 3 s each on 4 vCPUs, summing to 61 s.", "Its runs, timed or not, include those on the perfect crystal, and the semilocal search for the defect's structures."]}}